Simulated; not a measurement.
{"formula": "SrRu2Sn3", "space_group": "Cmcm", "property": "orbital make-up of the electronic states", "method": {"name": "r²SCAN, with Löwdin's projections of the states", "program": "our DFT code", "known_error": "In our tests on 61 crystals, our DFT code and VASP agreed within 0.05 eV on a centre and 1 point on a share nine times in ten, but another choice of orbitals often changes a share by 10 to 60% of itself, and typically moves a centre by 0.1 eV, or by 0.3 for an early metal's d and 0.7 for a metal's p."}, "notes": ["Our DFT code projects the states on free atoms' orbitals, made orthogonal by Löwdin's method, and our own script averages over energy, so counts and shares are approximate.", "A shell's centre is the mean energy of the middle 80% of its filled states, over all its element's atoms, and its marks are the means around their 10% and 90% points. Its count includes its share of the bonds, so a formally empty shell has one too.", "Energies are from the Fermi level, and states are counted down to −12 eV, or −17 for Sn 5s and Sn 5p. A shell may have gaps between its marks, so its centre is a mean and needn't be a level. Weight in a distant band can pull a mark far out, and the centre too.", "Densities of states are of both spins, and are converged to about 5%, except beside narrow peaks and in dips. Those at the Fermi level are averaged over about 0.1 eV, so beside a steep edge they take in its tail.", "The rest of the states lies in shells that aren't named, such as most elements' outer s, or in no orbital, as between the atoms. Most metals' empty p shells aren't projected on, so their neighbours' counts and shares take in part of that weight.", "The empty d shell of Sr is projected on for the shares, and not for the counts.", "The d shell of Sr is wide enough to take in part of the neighbours' states, so its weight at the Fermi level can be too high.", "These states are calculated without spin–orbit coupling, which would split Sn 5p."], "structure": {"cell": {"a": 10.535, "b": 8.414, "c": 6.048}, "sites": [["Sr", "4c", 0, 0.1353, 0.25], ["Ru", "8e", 0.2948, 0, 0], ["Sn", "4c", 0, 0.5178, 0.25], ["Sn", "8g", 0.1835, 0.7823, 0.25]], "relaxed_in": "r²SCAN", "starting_structure": "a calculated one from the Alexandria database"}, "values": {"filled_shells": {"Ru 4d": {"electrons_per_atom": 7.7, "centre_eV": -2.12, "lower_mark_eV": -4.5, "upper_mark_eV": -0.6}, "Sn 5s": {"electrons_per_atom": 1.4, "centre_eV": -8.03, "lower_mark_eV": -10.2, "upper_mark_eV": -4.5}, "Sn 5p": {"electrons_per_atom": 2.7, "centre_eV": -3.34, "lower_mark_eV": -6.9, "upper_mark_eV": -1.0}}, "states_at_the_fermi_level_per_eV_per_atom": 0.56, "mean_states_per_eV_per_atom_in_ranges_from_the_fermi_level": {"−1.5 to 0 eV": 0.8, "−0.3 to 0 eV": 0.54, "0 to 0.3 eV": 0.49, "0 to 1.5 eV": 0.48}, "shares_at_the_fermi_level_percent": {"Ru 4d": 52, "Sn 5p": 26, "Sr 4d": 13, "Sn 5s": 2, "the rest": 6}, "states_at_the_fermi_level_per_eV_per_atom_of_its_element": {"Sr 4d": 0.45, "Ru 4d": 0.86, "Sn 5s": 0.028, "Sn 5p": 0.29}}, "ground_state": {"method": "r²SCAN", "program": "our DFT code", "energy_above_hull_meV_per_atom": 97, "magnetic_order": "none"}, "notes_on_the_results": {"notes": ["Within 1.5 eV of the Fermi level the density of states, per eV and atom and averaged over about 0.1 eV, is highest (1.14) at −1.25 eV. Within 1.5 eV of the Fermi level it is lowest (0.37) at +0.35 eV."]}, "run_times": {"this_property": ["Our DFT code, r²SCAN single point with density of states, 2 runs (12 atoms, 6×6×6 k-mesh, 1,100-point k-mesh for the density of states): 40 to 55 s each on 16 vCPUs (Intel Xeon).", "Of these, the runs added for the analysis of the shells (methods run: r²SCAN) used 11 vCPU-minutes.", "Of these, the runs added for the analysis of the Fermi level (methods run: r²SCAN) used 15 vCPU-minutes.", "A calculation may also rest on runs that weren't added for it."]}}